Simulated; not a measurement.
{"formula": "C28H24CoN4O10", "space_group": "P-1", "property": "magnetic ground state among collinear orders", "method": {"name": "r²SCAN+rVV10", "program": "dft", "known_error": "On insulators without a U in our tests, it told rightly whether a magnet has a net moment or is an antiferromagnet in 124 of 135, missed measured ordered moments by 0.4 μB on average, and gave an order to 9 of 22 that really have none. Its competing phases and elements may have used any of our builds. Put on one zero, their energies agreed within 0.13 meV per atom in nine of ten, but about one magnetic run in fifty ended in another state."}, "notes": ["The moments are spins alone, and a site's is that within a sphere whose radius is about 0.4 of its atom's shortest bond.", "Without a U, the gap in r²SCAN+rVV10 of a compound with moments on an open d shell can be several times too narrow."], "caution": "Some of these results are doubtful; see the notes after them.", "values": {"magnetic_order": "antiferromagnetic", "kind_of_order_is_decided_in_this_method": true, "net_moment_μB_per_formula_unit": 0.0, "site_moments_μB": {"Co": [2.57, -2.57]}, "list_of_orders": [{"order": "the ground state's order (spins opposed in all of the Co–Co pairs at 7.23 Å, none at 9.05 Å and all at 9.82 Å)", "energy_meV_per_magnetic_atom": -3.5}, {"order": "spins opposed in none of the Co–Co pairs at 7.23 Å, none at 9.05 Å and all at 9.82 Å", "energy_meV_per_magnetic_atom": -3.4}, {"order": "spins opposed in all of the Co–Co pairs at 7.23 Å, all at 9.05 Å and none at 9.82 Å", "energy_meV_per_magnetic_atom": -1.9}, {"order": "spins opposed in none of the Co–Co pairs at 7.23 Å, all at 9.05 Å and none at 9.82 Å", "energy_meV_per_magnetic_atom": -1.9}, {"order": "parallel spins", "energy_meV_per_magnetic_atom": 0}]}, "structure": {"cell": {"a": 7.235, "b": 9.048, "c": 9.824, "alpha": 81.29, "beta": 81.98, "gamma": 77.67}, "sites": [["N", "2i", 0.1085, 0.6976, 0.1715], ["N", "2i", 0.3759, 0.3829, 0.8552], ["H", "2i", -0.0005, 0.3637, 0.3109], ["H", "2i", 0.08, 0.5113, 0.085], ["H", "2i", 0.0826, 0.7407, 0.5048], ["H", "2i", 0.0961, 0.1237, 0.179], ["H", "2i", 0.1573, 0.8692, 0.2684], ["H", "2i", 0.1741, 0.0215, 0.4384], ["H", "2i", 0.2349, 0.1756, 0.0476], ["H", "2i", 0.3364, 0.1814, 0.799], ["H", "2i", 0.4198, 0.5898, 0.8965], ["H", "2i", 0.4185, 0.2556, 0.5495], ["H", "2i", 0.4346, 0.0696, 0.2548], ["H", "2i", 0.5118, 0.6785, 0.6518], ["Co", "1a", 0, 0, 0], ["C", "2i", 0.0258, 0.5399, 0.4318], ["C", "2i", 0.0308, 0.4758, 0.3096], ["C", "2i", 0.0745, 0.6841, 0.4166], ["C", "2i", 0.0712, 0.5555, 0.1823], ["C", "2i", 0.1165, 0.7593, 0.2875], ["C", "2i", 0.1944, 0.9435, 0.7127], ["C", "2i", 0.3174, 0.011, 0.4648], ["C", "2i", 0.3538, 0.9707, 0.6029], ["C", "2i", 0.3777, 0.2895, 0.7588], ["C", "2i", 0.424, 0.5215, 0.8143], ["C", "2i", 0.4234, 0.3346, 0.6205], ["C", "2i", 0.4736, 0.5677, 0.6767], ["C", "2i", 0.4627, 0.04, 0.3623], ["C", "2i", 0.4741, 0.476, 0.5736], ["O", "2i", 0.0743, 0.8734, 0.6854], ["O", "2i", 0.1384, 0.7736, 0.0489], ["O", "2i", 0.1845, 0.0877, 0.0989], ["O", "2i", 0.1908, -0.0016, 0.8243], ["O", "2i", 0.3252, 0.3422, 0.9851]], "relaxed_in": "r²SCAN+rVV10", "starting_structure": "a measured one from the Crystallography Open Database"}, "ground_state": {"method": "r²SCAN+rVV10", "program": "dft", "energy_above_hull_meV_per_atom": 295}, "notes_on_the_results": {"notes": ["By their coarse meshes of k-points, the list's energies can be several meV off.", "Spins are opposed in all of the Co–Co pairs at 7.24 Å and in none at 9.05 Å. The spins form alternating (101) layers, 6.0 Å apart. With its spins parallel, the net moment is 3.00 μB per formula unit, which counts the spin outside the spheres too.", "This is the lowest state found from nine collinear starts. The list's distances and energies, per Co, are from rougher runs with fewer k-points, on the structure relaxed from parallel spins. With the two compared states relaxed and with the full k-points, this state lies 1.9 meV per Co below parallel spins. The list leaves out further states, from 0.0 up.", "Other spin states of Co were relaxed from the one that is given, of a net 3 μB per Co, with any net moment held. They kept its symmetry, so another distortion could lower them. The state of 1 μB lies 484 meV per Co higher."]}}